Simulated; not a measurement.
{"formula": "Ba8RhPtAu2", "space_group": "P2/m", "property": "plasma frequency and Fermi velocity", "method": {"name": "r²SCAN", "program": "The DFT code and BoltzTraP2 26.3.1", "known_error": "In our tests on 28 metals, its plasma frequencies missed the measured ones by 13% in the median and were mostly too high, most of all in the magnets Fe and FeSn, at 1.7 and 2.6 times the measured."}, "notes": ["BoltzTraP2 interpolated the bands from 296 irreducible k-points. The sums over the Fermi surface are at 300 K, without spin–orbit coupling. The plasma frequency is Drude's, unscreened. All electrons are taken to have one mean free path λ, which isn't calculated. Correlations that make electrons heavier are left out."], "structure": {"cell": {"a": 7.583, "b": 9.415, "c": 7.659, "beta": 90.56}, "sites": [["Ba", "2m", 0.2714, 0, 0.2973], ["Ba", "2n", 0.2789, 0.5, 0.3038], ["Ba", "4o", 0.2031, 0.2449, 0.8201], ["Rh", "1a", 0, 0, 0], ["Pt", "1b", 0, 0.5, 0], ["Au", "2l", 0.5, 0.2479, 0.5]], "relaxed_in": "r²SCAN", "starting_structure": "a calculated one from the Alexandria database"}, "values": {"plasma_frequency_eV": 1.84, "rms_fermi_velocity_1e5_m_per_s": 3.58, "resistivity_times_mean_free_path_1e-16_ohm_m2": 55.0, "lowest_plasma_frequency_eV": 1.69, "highest_plasma_frequency_eV": 1.93, "resistivity_times_mean_free_path_along_best_axis_1e-16_ohm_m2": 52.3, "resistivity_times_mean_free_path_along_worst_axis_1e-16_ohm_m2": 59.4}, "ground_state": {"method": "r²SCAN", "program": "dft", "energy_above_hull_meV_per_atom": 0, "magnetic_order": "none"}, "notes_on_the_results": {"notes": ["The plasma frequency is 1.93 eV along b, 1.88 at 3° from [101] and 1.69 at 2° from [10−1], with a root mean square of 1.84. On their own k-mesh, these sums have 0.46 states per eV and atom at the Fermi level.", "The resistivity times λ is 52.3 × 10⁻¹⁶ Ω m² along b, 53.9 at 2° from [101] and 59.4 at 2° from [10−1], with a harmonic mean of 55.0."]}, "run_times": {"this_property": ["r²SCAN single point with band energies, 5 runs (12 atoms, 90 k-points): from 17 s (bands at 50 k-points) to 64 s (bands at 320 k-points) on 16 vCPUs (AMD EPYC), summing to 3.2 min.", "BoltzTraP2, band interpolation and Boltzmann transport, 3 runs (12 atoms, 7 bands): from 3 s (50 irreducible k-points) to 3 s (296 irreducible k-points) on 4 vCPUs (Intel Xeon), summing to 9 s.", "Together these used 53 vCPU-minutes."]}}